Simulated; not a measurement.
{"formula": "Y4N3", "space_group": "R-3m", "property": "one free layer's structure and bands, and the energy to peel it off the crystal", "method": {"name": "r²SCAN+rVV10", "program": "dft", "known_error": "Layers with moments or a Hubbard U are all but untested against measurement, and in our tests of r²SCAN+rVV10 on others its exfoliation energies lay within the wide scatter of measurements for three crystals and 35% under the one measurement for a fourth, and of gapless layers only graphene has been compared, whose work function it put 0.3 eV too low."}, "notes": ["The layer's values leave out spin–orbit coupling.", "r²SCAN can give a metal moments that the real one lacks, so the layer's may be false, and so may the bands that it has with them.", "The layer was relaxed with about 14 Å of vacuum between its images, keeping its symmetry, and wasn't tested for distortions or unstable vibrations. Its cell is converged to about 0.3% by its stress, with any steps made between relaxations in fixed cells.", "The space group and the ground state are the bulk crystal's, as are the sizes of the errors in the later notes, though their warnings about the method hold for the layer too."], "caution": "Some of these results are doubtful; see the notes after them.", "structure": {"free_layer": {"layer_group_in_its_standard_setting": "p-3m1", "cell": {"a": 3.474, "b": 3.474, "gamma": 120.0}, "columns": ["element", "x", "y", "height_Å", "moment_within_its_sphere_μB"], "atoms": [["Y", 0.0, 0.0, -4.104, 0.16], ["Y", 0.6667, 0.3333, -1.36, 0.01], ["Y", 0.3333, 0.6667, 1.36, 0.01], ["Y", 0.0, 0.0, 4.104, 0.16], ["N", 0.3333, 0.6667, -2.889, 0.01], ["N", 0.0, 0.0, 0.0, 0.0], ["N", 0.6667, 0.3333, 2.889, 0.01]], "relaxed_in": "r²SCAN+rVV10"}, "bulk_crystal": {"cell": {"a": 3.479, "c": 34.479}, "sites": [["Y", "6c", 0, 0, 0.1189], ["Y", "6c", 0, 0, 0.3727], ["N", "3a", 0, 0, 0], ["N", "6c", 0, 0, 0.2495]], "relaxed_in": "r²SCAN+rVV10", "starting_structure": "a calculated one, made by putting other elements into a structure from the Materials Project or the Crystallography Open Database and relaxing it with the learned potential PET-OMat"}}, "values": {"exfoliation_energy_meV_per_Å2": 148.7, "exfoliation_energy_meV_per_atom": 223, "layer_band_gap_eV": 0.0, "layer_states_at_fermi_level_per_eV_per_atom": 0.22, "layer_work_function_eV": 3.56, "layer_magnetic_order": "ferromagnetic", "layer_net_moment_μB_per_formula_unit": 2.17, "layer_thickness_between_outermost_nuclei_Å": 8.21, "layer_strain_when_freed_percent": -0.2, "layer_spacing_in_the_crystal_Å": 11.49, "shortest_contact_between_layers_Å": 3.86}, "ground_state": {"method": "r²SCAN+rVV10", "program": "dft", "energy_above_hull_meV_per_atom": 20, "magnetic_order": "none"}, "notes_on_the_results": {"notes": ["Unlike the crystal, the free layer has moments, from a start with parallel spins, which alone was tried.", "The shortest contact between the crystal's layers is Y–Y, which may be partly a chemical bond, unlike those in the van der Waals crystals of our tests."]}, "run_times": {"this_property": ["r²SCAN+rVV10 single point, 5 runs (7 atoms, 1,536 k-points): 12 to 20 s each on 16 vCPUs (AMD EPYC), summing to 72 s.", "r²SCAN+rVV10 single point, 4 runs (7 atoms, 256 k-points, cell with vacuum): from 9 s to 25 s (spin-polarised) on 4 vCPUs, summing to 73 s.", "r²SCAN+rVV10 relaxation in a fixed cell, 3 runs (7 atoms, 256 k-points, spin-polarised, cell with vacuum): from 9 s to 11 s (both of those: 4 steps) on 16 vCPUs (AMD EPYC), summing to 30 s.", "r²SCAN+rVV10 single point with band energies (7 atoms, 256 k-points, bands at 107 k-points, spin-polarised, cell with vacuum): 13 s on 16 vCPUs (AMD EPYC).", "Together these used 36 vCPU-minutes."]}}